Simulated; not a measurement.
{"formula": "Ba3In7Ga4", "space_group": "C2/m", "property": "orbital make-up of the electronic states", "method": {"name": "r²SCAN, with Löwdin's projections of the states", "program": "our DFT code", "known_error": "In our tests on 61 crystals, our DFT code and VASP agreed within 0.05 eV on a centre and 1 point on a share nine times in ten, but another choice of orbitals often changes a share by 10 to 60% of itself, and typically moves a centre by 0.1 eV, or by 0.3 for an early metal's d and 0.7 for a metal's p."}, "notes": ["Our DFT code projects the states on free atoms' orbitals, made orthogonal by Löwdin's method, and our own script averages over energy, so counts and shares are approximate.", "A shell's centre is the mean energy of the middle 80% of its filled states, over all its element's atoms, and its marks are the means around their 10% and 90% points. Its count includes its share of the bonds, so a formally empty shell has one too.", "Energies are from the Fermi level, and states are counted down to −17 eV. A shell may have gaps between its marks, so its centre is a mean and needn't be a level. Weight in a distant band can pull a mark far out, and the centre too.", "Densities of states are of both spins, and are converged to about 5%, except beside narrow peaks and in dips. Those at the Fermi level are averaged over about 0.1 eV, so beside a steep edge they take in its tail.", "The rest of the states lies in shells that aren't named, such as most elements' outer s, or in no orbital, as between the atoms. Most metals' empty p shells aren't projected on, so their neighbours' counts and shares take in part of that weight.", "The empty d shell of Ba is projected on for the shares, and not for the counts.", "The d shell of Ba is wide enough to take in part of the neighbours' states, so its weight at the Fermi level can be too high.", "These states are calculated without spin–orbit coupling, which would split Ba 5p and In 5p."], "structure": {"cell": {"a": 18.091, "b": 4.819, "c": 10.862, "beta": 125.82}, "sites": [["Ba", "2a", 0, 0, 0], ["Ba", "4i", 0.3147, 0, 0.3052], ["In", "2c", 0, 0, 0.5], ["In", "4i", 0.1615, 0, 0.4288], ["In", "4i", 0.333, 0, 0.9698], ["In", "4i", 0.4941, 0, 0.7072], ["Ga", "4i", 0.1458, 0, 0.873], ["Ga", "4i", 0.3411, 0, 0.7186]], "relaxed_in": "r²SCAN", "starting_structure": "a calculated one from the Alexandria database"}, "values": {"filled_shells": {"Ba 5p": {"electrons_per_atom": 5.9, "centre_eV": -13.81, "lower_mark_eV": -14.0, "upper_mark_eV": -13.0}, "In 5s": {"electrons_per_atom": 1.2, "centre_eV": -5.22, "lower_mark_eV": -8.3, "upper_mark_eV": -1.6}, "In 5p": {"electrons_per_atom": 2.1, "centre_eV": -2.9, "lower_mark_eV": -8.2, "upper_mark_eV": -0.6}, "Ga 4s": {"electrons_per_atom": 1.3, "centre_eV": -6.0, "lower_mark_eV": -8.5, "upper_mark_eV": -2.2}, "Ga 4p": {"electrons_per_atom": 2.3, "centre_eV": -2.64, "lower_mark_eV": -7.5, "upper_mark_eV": -0.6}}, "states_at_the_fermi_level_per_eV_per_atom": 0.39, "mean_states_per_eV_per_atom_in_ranges_from_the_fermi_level": {"−1.5 to 0 eV": 0.5, "−0.3 to 0 eV": 0.41, "0 to 0.3 eV": 0.35, "0 to 1.5 eV": 0.41}, "shares_at_the_fermi_level_percent": {"In 5p": 36, "Ba 5d": 22, "Ga 4p": 22, "In 5s": 12, "Ga 4s": 4, "the rest": 4}, "states_at_the_fermi_level_per_eV_per_atom_of_its_element": {"Ba 5d": 0.41, "In 5s": 0.094, "In 5p": 0.28, "Ga 4s": 0.061, "Ga 4p": 0.29}}, "ground_state": {"method": "r²SCAN", "program": "our DFT code", "energy_above_hull_meV_per_atom": 77, "magnetic_order": "none"}, "notes_on_the_results": {"notes": ["Within 1.5 eV of the Fermi level the density of states, per eV and atom and averaged over about 0.1 eV, is highest (0.71) at −1.30 eV. It stays above half of that from −2.12 to +0.13 eV, which reaches beyond those 1.5 eV. Within 1.5 eV of the Fermi level it is lowest (0.32) at +0.60 eV."]}, "run_times": {"this_property": ["Our DFT code, r²SCAN single point with density of states, 2 runs (14 atoms, 8×8×8 k-mesh, 15×15×15 k-mesh for the density of states): 3.6 to 4.4 min each on 16 vCPUs (AMD EPYC).", "Of these, the runs added for the analysis of the shells (methods run: r²SCAN) used 58 vCPU-minutes.", "Of these, the runs added for the analysis of the Fermi level (methods run: r²SCAN) used 70 vCPU-minutes.", "A calculation may also rest on runs that weren't added for it."]}}